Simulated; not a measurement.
{"material": "amorphous SiO₂/largely crystalline HfO₂ with an oxide layer of Ho, at 3.6×10¹⁴ cations/cm²", "family": "thinner and thicker dipole layers between amorphous silica and largely crystalline hafnia", "design": {"dopant": "Ho", "codopant": null, "share": 50, "cations": 4}, "added_cations_1e14_per_cm2": {"Ho": 3.63}, "method": "Learned potentials made this structure. NEP89 quenched the two films, and PET-MAD relaxed them, and then, with every mass set to 25 u, melted the middle of the stack at 5000 K, held it at 3200 K for 4.5 ps, cooled it to 1400 K in 9 ps and then to 100 K, and relaxed it. r²SCAN in our DFT code at 500 eV (PAW, Γ point, dipole correction) then relaxed it for up to 12 steps, towards 0.12 eV/Å. Atoms tagged 0 stayed where the potentials put them, and those tagged 2 moved as one body. The undoped stacks' and crystalline oxides' values were calculated beforehand in our DFT code, with the same PAW files. A threshold shift is the vacuum step of a blank, which is the same stack with a layer of HfO₂, less this stack's. The learned potential is poor for open 4f shells, so it melted Y in place of Ho, and only the DFT relaxation tells the two apart. There Ho is trivalent, with its 4f electrons held in the core, so their levels are left out of the gap. The blank's layer has as many cations as this one. What HSE06 adds to the blank is taken from a blank with eight. No cell was tested for whether bonds still join the silica to the hafnia.", "check_against_measurements": "At this dose the method failed its check. With La, Al and Y, mean shifts from the blank were 0.165 V off, where predicting no shift gives 0.166, though the three came out in the measured order. From the stack with no layer, which wasn't the check's zero, they were 0.05 V off. The measured values were interpolated or scaled from other doses, and the other elements and quantities are unchecked at this one. No measured shift was compared for Ho.", "limits": "There is no silicon channel, gate metal or fixed charge, and the layer was put at the interface by hand. The potentials have no explicit long-range electrostatics. PET-MAD's energies favour large dipoles more than r²SCAN's do, so it probably exaggerates differences between layers. The slab's free faces can set its gap. The melt's height is fixed by an assumed volume for each oxide, which the added thickness mostly repeats.", "note": "This is one small glass. Its step scatters from glass to glass by 0.6 to 1.2 V, depending on the layer, so only the mean of many is a prediction. A state's shares are as our DFT code divides it among the atoms, and another division would give other shares.", "caution": "Some of these results are doubtful; see the notes after them.", "zero_of_the_shifts": "The blank only adds HfO₂ to HfO₂, which should shift nothing, yet its vacuum step lies 0.21 ± 0.05 V from that of the stack with no layer, for an unknown cause. So the zero of these shifts is unsure by about that much, and those from the blank were mostly more negative than the measured ones. This layer's mean shift is negative from the blank and positive from the stack with no layer, so the calculation doesn't show which way it moves a threshold.", "threshold_shift_of_all_cells_V": {"mean": -0.063, "standard_error": 0.062, "cells": 128, "mean_from_the_stack_with_no_layer": 0.15}, "r2SCAN": {"vacuum_step_hafnia_less_silica_eV": -1.649, "slab_gap_eV": 4.183, "highest_filled_state_shares": {"O": 0.94, "Si": 0.01, "Hf": 0.03, "Ho": 0.01}, "lowest_empty_state_shares": {"O": 0.39, "Si": 0.0, "Hf": 0.61, "Ho": 0.0}, "threshold_shift_V": 0.378, "largest_force_left_eV_per_angstrom": 0.109, "dopants": {"Ho": {"effective_coordination_number": 4.81, "oxygen_bond_angstrom": 2.202, "share_of_its_oxygens_on_Si": 0.74, "share_of_its_oxygens_on_Hf": 0.68}}, "Si_O_Si_bridges": 39, "oxygens_on_one_Si": 18, "O_O_bonds": 0}, "structure_from_the_learned_potentials": {"cell_angstrom": [10.5, 10.5, 28.0], "elements": "O Si O O O Si Si Si Si O O Si O O O O Si O O O O O O Si O Si O O O O O Si O O O O Si O O Si O O Si O Si Si O O O Si Si Si Si O Si Si O Si O O O Si Si O O O O O O O O O O Hf O O O Hf Hf Hf O O O Hf O O O O Hf Hf Hf Hf O Hf Hf O O O O O Hf Hf O O O Hf Hf Hf O O O O O O O Hf O O O O O O O Hf O O Hf Hf Hf O O Hf O O O O Hf O O O O O O Hf O Ho O Ho O Ho O Ho O O", "tags": "1001110111111100000110001101011101111010101110000101000111010000011100012222111221212111111121221122212122212222111211122112121221112211221122121111111111", "positions_angstrom": [[3.2, 1.03, 16.712], [4.524, 10.298, 5.946], [1.972, 4.996, 6.492], [3.647, 10.278, 10.254], [3.725, 5.908, 14.106], [2.443, 2.311, 12.948], [3.104, 3.962, 7.063], [8.08, 5.385, 12.9], [4.634, 2.011, 16.734], [0.806, 8.167, 10.66], [8.638, 4.047, 13.632], [1.294, 8.001, 12.207], [0.989, 1.916, 12.479], [7.766, 5.048, 11.335], [4.598, 0.019, 7.584], [3.506, 0.895, 5.283], [0.924, 6.164, 6.958], [7.426, 4.479, 6.34], [9.435, 8.549, 8.656], [7.149, 6.654, 9.338], [5.214, 3.174, 15.761], [1.912, 10.171, 6.888], [0.801, 6.593, 8.527], [9.848, 1.529, 6.291], [0.156, 8.544, 13.231], [9.672, 7.78, 14.266], [3.828, 8.836, 5.722], [6.149, 1.202, 10.909], [4.62, 3.964, 6.396], [2.851, 3.858, 12.645], [4.749, 6.094, 9.991], [10.393, 7.502, 9.503], [3.237, 8.404, 8.241], [3.681, 1.481, 11.997], [10.253, 7.228, 18.181], [5.314, 1.403, 18.156], [3.651, 10.209, 11.884], [7.57, 10.186, 7.54], [5.88, 2.768, 13.021], [2.565, 8.672, 6.767], [7.982, 0.343, 12.664], [9.697, 3.078, 6.697], [5.221, 2.331, 11.632], [4.646, 9.903, 13.146], [5.853, 7.324, 10.087], [2.15, 1.126, 6.166], [9.974, 0.565, 7.604], [9.91, 5.659, 6.574], [6.497, 2.114, 6.927], [4.712, 4.593, 9.421], [7.138, 0.727, 6.356], [7.789, 0.947, 11.115], [8.919, 4.444, 7.045], [8.658, 4.427, 8.664], [4.135, 9.626, 8.869], [8.231, 5.543, 9.836], [5.431, 8.7, 9.327], [2.399, 5.206, 13.551], [6.092, 4.233, 8.542], [2.474, 9.162, 12.275], [2.488, 2.455, 7.062], [8.942, 10.105, 8.422], [6.124, 3.7, 6.998], [1.508, 7.546, 6.284], [8.492, 1.073, 5.511], [6.016, 7.643, 11.645], [8.449, 0.061, 9.915], [9.516, 6.407, 10.269], [3.309, 4.565, 8.528], [6.03, 0.002, 5.41], [0.724, 1.404, 5.434], [4.742, 3.468, 10.601], [3.586, 2.77, 20.899], [5.336, 3.886, 21.18], [0.089, 5.297, 20.698], [5.329, 5.257, 22.649], [5.027, 6.348, 17.841], [7.04, 0.297, 18.662], [5.558, 8.211, 17.3], [7.088, 1.304, 22.29], [7.086, 0.047, 20.708], [10.362, 7.342, 15.682], [1.834, 0.007, 22.662], [6.948, 5.276, 18.407], [7.083, 8.021, 20.891], [2.203, 8.812, 15.23], [1.784, 1.296, 18.867], [0.098, 9.605, 17.037], [1.576, 8.118, 17.009], [3.325, 0.094, 18.617], [0.264, 5.366, 18.538], [0.035, 0.448, 18.514], [3.574, 5.297, 20.698], [8.948, 2.969, 17.045], [8.839, 3.885, 21.183], [8.832, 5.26, 22.65], [0.004, 1.692, 16.797], [5.425, 4.148, 19.099], [8.841, 0.008, 22.66], [5.336, 0.008, 22.663], [5.333, 9.138, 21.19], [3.594, 4.961, 18.498], [3.583, 0.046, 20.706], [2.149, 6.261, 17.692], [0.088, 2.77, 20.901], [3.579, 6.548, 22.284], [1.836, 3.888, 21.187], [3.639, 10.138, 15.145], [0.087, 0.048, 20.702], [0.082, 8.022, 20.894], [5.34, 2.45, 22.709], [1.828, 7.701, 22.713], [8.807, 4.367, 18.922], [7.405, 7.14, 17.692], [2.723, 1.578, 14.383], [3.587, 1.301, 22.29], [7.408, 4.339, 16.662], [8.99, 6.645, 13.313], [6.669, 5.529, 13.767], [1.838, 2.45, 22.717], [5.334, 7.698, 22.712], [8.496, 8.721, 14.943], [8.594, 1.592, 18.506], [7.081, 6.551, 22.279], [10.475, 4.254, 16.925], [7.078, 5.296, 20.694], [6.724, 3.622, 14.679], [8.834, 9.138, 21.186], [0.088, 1.299, 22.29], [8.604, 2.318, 11.205], [5.393, 8.587, 15.289], [8.961, 8.366, 17.099], [7.09, 2.771, 20.896], [8.829, 7.7, 22.71], [7.192, 9.689, 16.986], [1.797, 4.182, 19.148], [1.832, 9.138, 21.187], [3.581, 8.021, 20.9], [3.645, 9.047, 17.203], [3.556, 3.32, 17.382], [1.832, 5.258, 22.66], [8.837, 2.451, 22.716], [8.796, 9.507, 19.003], [0.082, 6.552, 22.283], [1.498, 4.467, 14.66], [1.735, 2.916, 16.191], [5.434, 9.365, 19.042], [7.01, 10.392, 14.661], [1.814, 9.22, 18.968], [9.46, 2.107, 13.084], [5.322, 0.772, 15.681], [5.216, 7.217, 13.541], [8.035, 2.05, 15.266], [1.714, 6.467, 12.615]]}, "structure_after_r2SCAN": {"cell_angstrom": [10.5, 10.5, 28.0], "elements": "O Si O O O Si Si Si Si O O Si O O O O Si O O O O O O Si O Si O O O O O Si O O O O Si O O Si O O Si O Si Si O O O Si Si Si Si O Si Si O Si O O O Si Si O O O O O O O O O O Hf O O O Hf Hf Hf O O O Hf O O O O Hf Hf Hf Hf O Hf Hf O O O O O Hf Hf O O O Hf Hf Hf O O O O O O O Hf O O O O O O O Hf O O Hf Hf Hf O O Hf O O O O Hf O O O O O O Hf O Ho O Ho O Ho O Ho O O", "tags": "1001110111111100000110001101011101111010101110000101000111010000011100012222111221212111111121221122212122212222111211122112121221112211221122121111111111", "positions_angstrom": [[2.948, 1.318, 16.398], [4.524, 10.298, 5.946], [1.972, 4.996, 6.492], [3.538, 10.361, 10.146], [3.704, 6.097, 13.814], [2.25, 2.585, 12.656], [3.104, 3.962, 7.063], [7.99, 5.504, 12.753], [4.381, 2.296, 16.424], [0.802, 8.322, 10.543], [8.551, 4.174, 13.493], [1.158, 8.295, 12.122], [0.809, 2.18, 12.162], [7.663, 5.114, 11.214], [4.598, 0.019, 7.584], [3.506, 0.895, 5.283], [0.924, 6.164, 6.958], [7.426, 4.479, 6.34], [9.435, 8.549, 8.656], [7.189, 6.718, 9.199], [4.922, 3.464, 15.442], [1.912, 10.171, 6.888], [0.801, 6.593, 8.527], [9.848, 1.529, 6.291], [-0.101, 8.818, 13.002], [9.433, 8.006, 14.013], [3.828, 8.836, 5.722], [6.032, 1.273, 10.715], [4.62, 3.964, 6.396], [2.642, 4.133, 12.368], [4.778, 6.207, 9.879], [10.398, 7.523, 9.48], [3.237, 8.404, 8.241], [3.528, 1.693, 11.776], [10.012, 7.532, 17.898], [5.074, 1.708, 17.85], [3.488, 10.452, 11.746], [7.57, 10.186, 7.54], [5.803, 2.726, 12.9], [2.565, 8.672, 6.767], [7.862, 0.495, 12.52], [9.697, 3.078, 6.697], [5.144, 2.399, 11.489], [4.549, 10.131, 12.928], [5.924, 7.385, 10.001], [2.15, 1.126, 6.166], [9.974, 0.565, 7.604], [9.91, 5.659, 6.574], [6.497, 2.114, 6.927], [4.72, 4.684, 9.375], [7.138, 0.727, 6.356], [7.674, 1.04, 10.968], [8.919, 4.444, 7.045], [8.658, 4.427, 8.664], [4.135, 9.626, 8.869], [8.232, 5.593, 9.761], [5.451, 8.787, 9.341], [2.312, 5.469, 13.338], [6.092, 4.233, 8.542], [2.24, 9.552, 12.231], [2.488, 2.455, 7.062], [8.942, 10.105, 8.422], [6.124, 3.7, 6.998], [1.508, 7.546, 6.284], [8.492, 1.073, 5.511], [6.162, 7.688, 11.55], [8.426, 0.091, 9.888], [9.521, 6.432, 10.258], [3.309, 4.565, 8.528], [6.03, 0.002, 5.41], [0.724, 1.404, 5.434], [4.72, 3.647, 10.609], [3.343, 3.096, 20.557], [5.093, 4.212, 20.838], [-0.154, 5.622, 20.357], [5.086, 5.583, 22.307], [4.792, 6.636, 17.534], [6.81, 0.61, 18.328], [5.326, 8.498, 17.024], [6.846, 1.629, 21.948], [6.843, 0.373, 20.366], [10.136, 7.616, 15.428], [1.592, 0.333, 22.32], [6.708, 5.56, 18.092], [6.84, 8.346, 20.549], [1.962, 9.071, 14.955], [1.542, 1.6, 18.534], [-0.163, 9.899, 16.707], [1.32, 8.409, 16.726], [3.091, 0.414, 18.291], [0.034, 5.666, 18.199], [-0.195, 0.73, 18.191], [3.331, 5.623, 20.357], [8.746, 3.246, 16.771], [8.596, 4.211, 20.841], [8.59, 5.586, 22.308], [-0.215, 1.968, 16.476], [5.182, 4.447, 18.768], [8.598, 0.334, 22.318], [5.093, 0.334, 22.321], [5.09, 9.464, 20.848], [3.352, 5.252, 18.166], [3.34, 0.372, 20.364], [1.905, 6.564, 17.393], [-0.155, 3.096, 20.559], [3.336, 6.874, 21.942], [1.593, 4.214, 20.845], [3.417, 10.372, 14.878], [-0.155, 0.374, 20.36], [-0.161, 8.348, 20.552], [5.097, 2.776, 22.368], [1.585, 8.027, 22.372], [8.58, 4.66, 18.604], [7.165, 7.414, 17.376], [2.492, 1.858, 14.097], [3.344, 1.627, 21.948], [7.164, 4.562, 16.39], [8.882, 6.784, 13.102], [6.574, 5.656, 13.598], [1.596, 2.776, 22.375], [5.091, 8.024, 22.37], [8.188, 8.88, 14.647], [8.39, 1.884, 18.232], [6.838, 6.877, 21.937], [10.253, 4.535, 16.601], [6.836, 5.622, 20.353], [6.542, 3.767, 14.48], [8.591, 9.464, 20.844], [-0.155, 1.625, 21.948], [8.446, 2.437, 11.029], [5.165, 8.844, 15.033], [8.714, 8.643, 16.802], [6.847, 3.097, 20.554], [8.586, 8.026, 22.369], [6.962, 9.979, 16.67], [1.555, 4.478, 18.811], [1.589, 9.464, 20.845], [3.338, 8.347, 20.558], [3.418, 9.354, 16.909], [3.306, 3.586, 17.098], [1.59, 5.584, 22.319], [8.594, 2.777, 22.375], [8.547, 9.802, 18.678], [-0.161, 6.878, 21.942], [1.422, 4.768, 14.468], [1.512, 3.181, 15.91], [5.213, 9.68, 18.724], [6.755, 10.64, 14.408], [1.562, 9.543, 18.64], [9.323, 2.246, 12.881], [5.072, 1.036, 15.412], [5.229, 7.381, 13.386], [7.798, 2.217, 15.084], [1.609, 6.786, 12.542]]}, "notes_on_the_results": {"known_limit": "Where our DFT code holds a lanthanide's 4f shell in the core, it uses pslibrary's PAW files with an added f projector. That projector was set by agreement with VASP, so a repeat in VASP isn't wholly independent. "}, "run_times": ["melt and quench of 2 cells with the learned potential PET-MAD, 64 runs (154 atoms): 1,901 to 5,498 s each on 4 vCPUs (AMD EPYC, Intel Xeon).", "r²SCAN relaxation in our DFT code, 128 runs (154 atoms): 103 to 530 s each on 16 vCPUs (AMD EPYC, Intel Xeon).", "HSE06 single point in our DFT code, 4 runs (154 atoms): 610 to 1,066 s each on 16 vCPUs (AMD EPYC, Intel Xeon)."]}